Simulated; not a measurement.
{"formula": "MgTiN2", "space_group": "I4_1/amd", "property": "lattice thermal conductivity", "of": {"temperature_K": 300}, "method": {"name": "harmonic phonons by finite displacements in r²SCAN", "program": "Our DFT code for the forces and phonopy 4.13 for the interpolation, with our own scripts for the force constants and sums", "known_error": "In our tests of r²SCAN, 11 of 136 crystals with a measured structure had an imaginary mode, and in 7 crystals whose lowest mode was at 20i to 73i cm⁻¹, VASP's lay within 9 cm⁻¹ of it."}, "notes": ["Wavevectors q are in the reciprocal axes of the conventional cell."], "caution": "Some of these results are doubtful; see the notes after them.", "values": {"conductivity_W_per_m_K": null}, "structure": {"origin_choice": 2, "cell": {"a": 4.238, "c": 8.628}, "sites": [["Mg", "4a", 0, 0.75, 0.125], ["Ti", "4b", 0, 0.25, 0.375], ["N", "8e", 0, 0.25, 0.1373]], "relaxed_in": "r²SCAN", "starting_structure": "a calculated one from the Alexandria database"}, "ground_state": {"method": "r²SCAN", "program": "our DFT code", "energy_above_hull_meV_per_atom": 38, "magnetic_order": "none"}, "notes_on_the_results": {"notes": ["No conductivity was calculated, since the Boltzmann equation needs every phonon to be real.", "With so small a gap the electrons are smeared by 0.15 eV, as a metal's are, which can put some of them across it.", "There are imaginary modes at 3 of the 4 wavevectors that were calculated. The lowest calculated mode is 163i cm⁻¹ at the zone-boundary point q = (0, 0, 1). It has 82% of its kinetic energy on Ti and 18% on N, and moves the atoms mostly perpendicular to c. Ti moves furthest. So the crystal would distort at 0 K, unless zero-point motion prevents it. Heat can make such a structure stable, which harmonic phonons can't show.", "The remaining notes are on the crystal's structure and ground state.", "The crystal lies 38 meV per atom above another structure of this formula, one from the Materials Project in space group R-3m.", "In r²SCAN, a gap as narrow as this crystal's is often half the real one, or less."]}, "run_times": {"this_property": ["Our DFT code, r²SCAN single point (8 atoms, 1,152 k-points): 12 s on 4 vCPUs (AMD EPYC).", "Our DFT code, r²SCAN single point, 20 runs: from 16 s (8 atoms, 1,152 k-points) to 36 s (16 atoms, 576 k-points) on 16 vCPUs (AMD EPYC), summing to 9.4 min.", "phonopy, phonon spectrum and thermal properties from given force constants (8 atoms): 1 s on 4 vCPUs (AMD EPYC).", "phonopy, phonon density of states from given force constants (8 atoms): 2 s on 4 vCPUs (AMD EPYC).", "Together these used 2.5 vCPU-hours."]}}